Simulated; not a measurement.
{"formula": "Cs2LiInBr6", "space_group": "R-3m", "property": "relaxed structure and formation energy", "method": {"name": "r²SCAN+rVV10", "program": "dft"}, "notes": ["A learned potential took the relaxation's first steps, and DFT finished it. No distortion of lower symmetry was looked for, except any that an order of spins or orbitals brings, so the crystal may be unstable against one.", "The hull is built from a list of measured and predicted phases of these elements, in the same method. Most of those were relaxed by a learned potential and then loosely by DFT, which in a few left the potential's cell as it was.", "A label such as Cs1 counts that element's sites, in the structure's order.", "The formation energy is relative to bcc Cs, bcc Li, fcc In and solid Br₂.", "The gap of a halide in r²SCAN+rVV10 is typically 25 to 35% too narrow, by our tests."], "structure": {"cell": {"a": 7.628, "c": 38.1}, "sites": [["Cs", "6c", 0, 0, 0.1249], ["Cs", "6c", 0, 0, 0.2921], ["Li", "6c", 0, 0, 0.4149], ["In", "3a", 0, 0, 0], ["In", "3b", 0, 0, 0.5], ["Br", "18h", 0.1637, 0.8363, 0.4584], ["Br", "18h", 0.1649, 0.8351, 0.0407]], "relaxed_in": "r²SCAN+rVV10", "before_relaxation": {"source": "a guess, made by putting other elements into another crystal's structure, and relaxing or resizing it with learned potentials", "space_group": "R-3m", "cell": {"a": 7.722, "c": 38.405}, "sites": [["Cs", "6c", 0, 0, 0.1244], ["Cs", "6c", 0, 0, 0.2923], ["Li", "6c", 0, 0, 0.4149], ["In", "3a", 0, 0, 0], ["In", "3b", 0, 0, 0.5], ["Br", "18h", 0.1619, 0.8381, 0.4586], ["Br", "18h", 0.164, 0.836, 0.0405]]}}, "values": {"formation_energy_eV_per_atom": -1.638, "energy_above_hull_meV_per_atom": 6, "cohesive_energy_eV_per_atom": 3.11, "band_gap_eV": 2.77, "gap_is_direct": true, "least_direct_gap_eV": 2.77, "density_g_per_cm3": 4.5, "volume_Å3_per_atom": 32.0, "magnetic_order": "none", "dimensions_of_bonding": 3, "is_polar": false, "nearest_neighbours_Å": {"In–Br": 2.68, "Li–Br": 2.72, "Cs–Br": 3.81}, "neighbours": {"Cs1 and Cs2": "12 Br at 3.81 to 3.90 Å", "Li": "6 Br at 2.72 Å [LiBr₆ octahedron]", "In1 and In2": "6 Br at 2.68 Å [InBr₆ octahedron]", "Br1 and Br2": "1 In at 2.68 Å, 1 Li at 2.72 Å and 4 Cs at 3.81 to 3.90 Å"}, "shortest_distances_of_other_pairs_Å": {"Li–In": 3.24}, "lowest_mixture_of_other_formulas": [{"formula": "Cs3In2Br9", "space_group": "P6_3/mmc", "share_of_atoms": 0.467, "formation_energy_eV_per_atom": -1.537, "structure_is_from": "Alexandria"}, {"formula": "Cs3InBr6", "space_group": "P4_2/m", "share_of_atoms": 0.333, "formation_energy_eV_per_atom": -1.702, "structure_is_by_analogy": true}, {"formula": "LiBr", "space_group": "Fm-3m", "share_of_atoms": 0.2, "formation_energy_eV_per_atom": -1.736, "structure_is_from": "the Materials Project"}], "energy_above_that_mixture_meV_per_atom": -7}, "notes_on_the_results": {"notes": ["Through its 6 Br, Li shares a face with 1 In, and corners with 3 In. Through its 6 Br, In1 shares corners with 6 Li. Through its 6 Br, In2 shares faces with 2 Li. That count leaves out Cs.", "The crystal lies 6 meV per atom above another structure of this formula, one from our own calculations in space group P-3m1. That structure has a formation energy of −1.644 eV per atom and 32.1 Å³ per atom, and is listed with 10 atoms in its primitive cell. On its own mesh of k-points, that structure's gap is 2.9 eV in r²SCAN+rVV10.", "The relaxed crystal is itself among the listed phases, one built by analogy with a form of Cs₂LiInCl₆.", "No moments survive from a start with parallel spins.", "The band gap is direct, at Γ."], "on_the_method": {"known_error": "On compounds with a large volume per atom in our tests, it missed measured formation enthalpies by 0.06 eV per atom and volumes by 1.7% on average. Its competing phases and elements may have used any of our builds. Put on one zero, their energies agreed within 0.13 meV per atom in nine of ten, but about one magnetic run in fifty ended in another state."}}, "run_times": {"relaxation_and_ground_state": ["The learned potential PET-MAD, first guess at the structure, which DFT may not use (20 atoms): 17 s on 4 vCPUs (AMD EPYC).", "r²SCAN+rVV10 single point, 2 runs (20 atoms): 9 s (25 k-points, spin-polarised) and 11 s (64 k-points) on 16 vCPUs (Intel Xeon).", "r²SCAN+rVV10 relaxation (20 atoms, 25 k-points, 6 steps): 13 s on 16 vCPUs (Intel Xeon).", "r²SCAN+rVV10 single point with band energies (20 atoms, 25 k-points, bands at 26 k-points): 13 s on 16 vCPUs (Intel Xeon).", "r²SCAN+rVV10 single point with band energies (20 atoms, 25 k-points, bands at 3 k-points): 14 s on 4 vCPUs (Intel Xeon).", "Together these used 14 vCPU-minutes."]}}